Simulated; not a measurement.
{"formula": "Ca3Se2S", "space_group": "Immm", "property": "effective masses", "method": {"name": "r²SCAN+rVV10 without spin–orbit coupling or phonons, as the bare bands' conductivity masses, averaged over each edge's carriers at 300 K", "program": "The DFT code and BoltzTraP2 26.3.1", "known_error": "In our tests against HSE06 with spin–orbit coupling, r²SCAN's mean masses were 8% off for the electrons of 12 semiconductors and 13% off for the holes of nine, which were mostly too light."}, "notes": ["A carrier's mass is the harmonic mean over directions.", "The distance to the next band is the least at one k-point, among the states within 0.1 eV of the edge.", "Coordinates of k are in the reciprocal axes of the conventional cell.", "The remaining notes are on the crystal's structure and ground state.", "The gap in r²SCAN+rVV10 is typically 20 to 30% too narrow, by our tests."], "values": {"electron_mass_mₑ": 0.41, "electron_masses_by_direction_mₑ": {"along b": 0.39, "along a": 0.41, "along c": 0.42}, "electron_density_of_states_mass_mₑ": 0.99, "effective_density_of_conduction_states_at_300_K_per_cm3": 2.5e+19, "conduction_bottom_at": "zone-boundary point k = (0.5, 0, 0.5)", "distance_to_the_next_conduction_band_eV": 0.68, "hole_mass_mₑ": 0.71, "hole_masses_by_direction_mₑ": {"along a": 0.5, "along c": 0.84, "along b": 0.98}, "hole_density_of_states_mass_mₑ": 0.79, "effective_density_of_valence_states_at_300_K_per_cm3": 1.8e+19, "valence_top_at": "Γ", "distance_to_the_next_valence_band_eV": 0.0}, "structure": {"cell": {"a": 4.118, "b": 5.836, "c": 12.373}, "sites": [["Ca", "2a", 0, 0, 0], ["Ca", "4i", 0, 0, 0.3394], ["Se", "4j", 0.5, 0, 0.1677], ["S", "2d", 0.5, 0, 0.5]], "relaxed_in": "r²SCAN+rVV10", "starting_structure": "a calculated one from the Alexandria database"}, "ground_state": {"method": "r²SCAN+rVV10", "program": "dft", "energy_above_hull_meV_per_atom": 8, "magnetic_order": "none"}, "run_times": {"this_property": ["r²SCAN+rVV10 single point with band energies, 2 runs (6 atoms, 64 k-points): 15 s (bands at 66 k-points) and 22 s (bands at 153 k-points) on 4 vCPUs (AMD EPYC).", "r²SCAN+rVV10 single point with band energies, 4 runs (6 atoms, 64 k-points): from 6 s (bands at 320 k-points) to 13 s (bands at 222 k-points) on 16 vCPUs (AMD EPYC), summing to 39 s.", "BoltzTraP2, band interpolation and Boltzmann transport (6 atoms, 5 bands, 655 irreducible k-points): 36 s on 4 vCPUs (AMD EPYC).", "Together these used 15 vCPU-minutes."]}}